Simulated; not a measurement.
{"material": "Nb₃Ge on AlSb(001)", "family": "metallic compounds on III–V and II–VI semiconductors", "design": {"semiconductor": "AlSb", "face": "(001)", "contact": "Nb3Ge"}, "name": "Nb₃Ge on AlSb(001)", "semiconductor": "AlSb", "semiconductor_face": "(001)", "contact": "Nb3Ge", "contact_structure": "A15", "contact_space_group": "Pm-3n", "spin": "none, so any magnetic order is left out", "terminating_element": null, "segregated_element": null, "method": "Periodic cells of alternating semiconductor and contact, each with two interfaces and its own orientation of the contact, which takes the strain. The learned potential PET-MAD chose each cell's endings and arrangement. Our DFT code then relaxed all but the semiconductor's middle in r²SCAN (PAW, 480 eV). A barrier joins r²SCAN's Fermi level to the bulk's HSE06 band edges through the electrostatic potential in that middle, with spin–orbit coupling in the valence edge. It and the interface energy are means of the cell's two interfaces. The interface energy is against the bulk semiconductor and the strained contact, whose strain energy is the learned potential's, at the chemical potentials given, and against the pure element for any added atoms. A relaxation has settled once its forces are under 0.12 eV/Å and the next step promises under 0.03 eV, or once they are under 0.35 eV/Å and two steps have gained under 0.03 eV.", "check_against_measurements": {"summary": "This method failed its comparison with measurements on such contacts. Against 47 published barriers of cleanly laid contacts on III–V crystals, nearly all pure metals and two on an antimony-covered face, it was 0.30 eV off (root mean square), and 0.19 eV too low on average. The difference between two contacts on one crystal was 0.22 eV off, which is worse than the 0.17 eV of predicting none, though the difference between two semiconductors under one metal did beat that. These compounds, the ordered alloys and interface energies are unchecked. So these values are this method's, and aren't known to be a real contact's.", "properties": {}}, "notes": ["with one cell, the barrier is that of the arrangement found, and another search could give a different one", "every interface is clean and at 0 K; the search lets the outer 3 to 4 Å of each crystal mix, which for a reactive metal can take up most or all of the contact, as that may be only 11 Å thick", "the search is short and can miss the lowest arrangement, and the barriers have no image lowering or band bending", "the k-mesh is shifted to leave out the zone's centre, so states at a band's very edge aren't sampled; a negative barrier means that the Fermi level lies in the band, and its size is rough", "VASP supplied the band edges' small steps from the k-mesh to the true extrema, and the spin–orbit shift"], "caution": "Some of these results are doubtful; see the notes after them.", "electron_barrier_eV": 1.05, "hole_barrier_eV": 0.52, "hse06_band_gap_eV": 1.57, "interface_energy_J_per_m2": 0.69, "values_are": "means over the cells", "cells_without_a_result": 0, "barrier_standard_error_eV": 0.14, "barrier_standard_error_is": "from the 0.14 eV by which such a contact's cells usually scatter", "chemical_potentials_against_the_elements_eV": {"Al": -0.27, "Sb": -0.27, "Nb": -0.22, "Ge": -0.67}, "cells": [{"contact_face": "(110)", "contact_strains_percent": [4.0, -1.9], "area_angstrom2": 114.6, "formula": "Al48Ge18Nb72Sb54", "electron_barrier_eV": 1.05, "hole_barrier_eV": 0.52, "interface_energy_J_per_m2": 0.69, "rough_electron_barriers_at_the_semiconductors_upper_and_lower_faces_from_the_field_in_its_middle_eV": [0.92, 1.18], "k_mesh": [4, 2, 1], "largest_force_eV_per_angstrom": 0.084, "relaxation_settled": true, "thickest_mixed_layer_angstrom": 0.0, "contact_atoms": 90, "contact_atoms_over_3.6_angstrom_from_the_semiconductors": 54, "structure_from_the_learned_potential": {"lattice_angstrom": [[8.74, 0.0, 0.0], [0.0, 13.11, 0.0], [-3.631, 6.526, 39.591]], "species": ["Ge", "Ge", "Ge", "Ge", "Ge", "Ge", "Nb", "Nb", "Nb", "Nb", "Nb", "Nb", "Nb", "Nb", "Nb", "Nb", "Nb", "Nb", "Nb", "Nb", "Nb", "Nb", "Nb", "Nb", "Sb", "Sb", "Sb", "Sb", "Sb", "Sb", "Al", "Al", "Al", "Al", "Al", "Al", "Sb", "Sb", "Sb", "Sb", "Sb", "Sb", "Al", "Al", "Al", "Al", "Al", "Al", "Sb", "Sb", "Sb", "Sb", "Sb", "Sb", "Al", "Al", "Al", "Al", "Al", "Al", "Sb", "Sb", "Sb", "Sb", "Sb", "Sb", "Al", "Al", "Al", "Al", "Al", "Al", "Sb", "Sb", "Sb", "Sb", "Sb", "Sb", "Al", "Al", "Al", "Al", "Al", "Al", "Sb", "Sb", "Sb", "Sb", "Sb", "Sb", "Al", "Al", "Al", "Al", "Al", "Al", "Sb", "Sb", "Sb", "Sb", "Sb", "Sb", "Al", "Al", "Al", "Al", "Al", "Al", "Sb", "Sb", "Sb", "Sb", "Sb", "Sb", "Al", "Al", "Al", "Al", "Al", "Al", "Sb", "Sb", "Sb", "Sb", "Sb", "Sb", "Nb", "Nb", "Nb", "Nb", "Nb", "Nb", "Nb", "Nb", "Nb", "Nb", "Nb", "Nb", "Nb", "Nb", "Nb", "Nb", "Nb", "Nb", "Ge", "Ge", "Ge", "Ge", "Ge", "Ge", "Nb", "Nb", "Nb", "Nb", "Nb", "Nb", "Nb", "Nb", "Nb", "Nb", "Nb", "Nb", "Nb", "Nb", "Nb", "Nb", "Nb", "Nb", "Ge", "Ge", "Ge", "Ge", "Ge", "Ge", "Nb", "Nb", "Nb", "Nb", "Nb", "Nb", "Nb", "Nb", "Nb", "Nb", "Nb", "Nb", "Nb", "Nb", "Nb", "Nb", "Nb", "Nb"], "cartesian_positions_angstrom": [[6.579, 6.571, -17.151], [2.16, 6.588, -17.147], [0.759, 2.195, -17.078], [7.984, 10.969, -17.069], [3.644, 10.965, -17.036], [5.097, 2.199, -17.045], [8.674, 8.205, -16.247], [0.067, 4.955, -16.249], [5.872, 9.34, -16.178], [2.872, 3.826, -16.178], [5.756, 12.552, -16.131], [2.987, 0.616, -16.131], [4.37, 6.58, -15.479], [0.002, 0.03, -15.363], [5.859, 4.406, -15.397], [2.882, 8.758, -15.388], [7.308, 2.242, -15.312], [1.434, 10.919, -15.298], [7.201, 6.965, -14.366], [1.541, 6.196, -14.364], [1.454, 2.652, -14.321], [7.289, 10.519, -14.316], [4.335, 11.314, -14.086], [4.405, 1.848, -14.082], [6.599, 0.095, -13.473], [2.145, 13.075, -13.476], [5.041, 8.586, -13.495], [3.707, 4.579, -13.487], [0.626, 8.754, -13.481], [8.113, 4.41, -13.488], [6.657, 6.694, -11.681], [2.08, 6.42, -11.672], [5.875, 11.015, -11.595], [2.875, 2.099, -11.591], [3.043, 10.998, -11.551], [5.691, 2.116, -11.525], [6.414, 4.404, -10.16], [2.33, 8.716, -10.162], [6.596, 8.848, -10.043], [2.144, 4.264, -10.042], [2.263, 13.082, -9.968], [6.473, 0.028, -9.959], [0.104, 8.797, -8.585], [8.636, 4.317, -8.581], [-0.001, 13.112, -8.535], [4.314, 4.4, -8.49], [4.426, 8.716, -8.492], [4.365, 13.11, -8.344], [4.372, 2.232, -6.915], [4.371, 6.558, -6.931], [4.369, 10.88, -6.913], [-0.013, 2.179, -6.972], [0.001, 6.558, -7.04], [0.014, 10.934, -6.972], [6.555, 10.925, -5.408], [6.555, 2.185, -5.408], [6.555, 6.555, -5.408], [2.185, 10.925, -5.408], [2.185, 2.185, -5.408], [2.185, 6.555, -5.408], [6.555, 0.0, -3.863], [6.555, 4.37, -3.863], [6.555, 8.74, -3.863], [2.185, 0.0, -3.863], [2.185, 4.37, -3.863], [2.185, 8.74, -3.863], [0.0, 8.74, -2.318], [0.0, 13.11, -2.318], [0.0, 4.37, -2.318], [4.37, 8.74, -2.318], [4.37, 13.11, -2.318], [4.37, 4.37, -2.318], [0.0, 10.925, -0.772], [0.0, 2.185, -0.772], [0.0, 6.555, -0.772], [4.37, 10.925, -0.772], [4.37, 2.185, -0.772], [4.37, 6.555, -0.772], [2.185, 6.555, 0.772], [2.185, 10.925, 0.772], [2.185, 2.185, 0.772], [6.555, 6.555, 0.772], [6.555, 10.925, 0.772], [6.555, 2.185, 0.772], [2.185, 8.74, 2.318], [2.185, 0.0, 2.318], [2.185, 4.37, 2.318], [6.555, 8.74, 2.318], [6.555, 0.0, 2.318], [6.555, 4.37, 2.318], [4.37, 4.37, 3.863], [4.37, 8.74, 3.863], [4.37, 13.11, 3.863], [0.0, 4.37, 3.863], [0.0, 8.74, 3.863], [0.0, 13.11, 3.863], [4.37, 6.555, 5.408], [4.37, 10.925, 5.408], [4.37, 2.185, 5.408], [0.0, 6.555, 5.408], [0.0, 10.925, 5.408], [0.0, 2.185, 5.408], [6.545, 2.13, 6.912], [6.563, 6.606, 6.91], [6.554, 10.924, 6.961], [2.193, 2.19, 6.964], [2.175, 6.552, 6.963], [2.184, 10.925, 7.001], [6.558, 4.369, 8.282], [2.191, 4.372, 8.5], [6.565, 8.745, 8.522], [6.548, 13.099, 8.522], [2.008, 8.732, 8.589], [2.36, 0.009, 8.587], [4.29, 8.551, 9.94], [0.079, 0.203, 9.941], [4.468, 4.42, 9.977], [8.649, 4.328, 9.972], [4.524, 0.206, 10.378], [8.584, 8.538, 10.388], [8.686, 11.036, 11.55], [4.449, 10.822, 11.552], [7.242, 6.395, 11.593], [5.892, 2.344, 11.59], [1.444, 2.248, 11.625], [2.953, 6.499, 11.628], [2.321, 12.654, 12.388], [2.071, 9.206, 12.398], [5.224, 8.244, 12.544], [7.909, 0.504, 12.548], [8.145, 3.918, 12.627], [4.987, 4.823, 12.632], [8.042, 8.723, 13.361], [5.092, 0.02, 13.364], [3.653, 2.203, 13.559], [0.738, 6.54, 13.562], [6.567, 10.925, 13.531], [2.195, 4.373, 13.589], [0.811, 11.507, 14.252], [3.581, 10.348, 14.255], [0.694, 1.584, 14.357], [3.698, 7.164, 14.36], [6.537, 6.005, 14.411], [6.594, 2.742, 14.409], [2.926, 13.087, 15.206], [1.462, 8.765, 15.215], [5.844, 8.77, 15.258], [7.285, 13.082, 15.255], [0.003, 4.37, 15.333], [4.385, 4.374, 15.336], [8.028, 10.389, 16.117], [2.186, 6.044, 16.157], [5.096, 1.626, 16.134], [8.035, 7.116, 16.142], [2.205, 2.7, 16.152], [5.106, 11.462, 16.116], [5.115, 6.586, 17.056], [8.015, 2.161, 17.047], [2.2, 10.926, 17.002], [6.564, 4.374, 17.113], [0.75, -0.015, 17.057], [3.639, 8.749, 17.07], [6.573, 9.272, 17.973], [0.744, 4.901, 18.013], [3.652, 0.524, 17.975], [0.741, 8.21, 17.987], [3.642, 3.85, 18.012], [6.566, 12.568, 17.967], [2.925, 6.564, 18.902], [5.833, 2.187, 18.879], [8.749, 10.921, 18.857], [7.297, 6.56, 18.9], [1.463, 2.182, 18.879], [4.381, 10.915, 18.861], [5.112, 8.208, 19.779], [8.019, 3.842, 19.781], [2.194, 12.578, 19.742], [5.108, 4.911, 19.792], [8.024, 0.518, 19.749], [2.197, 9.268, 19.771], [2.182, 4.383, 20.709], [5.11, -0.004, 20.644], [8.038, 8.729, 20.695], [3.652, 2.202, 20.712], [6.567, 10.902, 20.704], [0.736, 6.554, 20.757], [3.658, 7.098, 21.651], [6.57, 2.749, 21.626], [0.752, 11.439, 21.601], [6.565, 6.007, 21.654], [0.728, 1.666, 21.606], [3.655, 10.353, 21.615]]}, "structure_relaxed_in_r2scan": {"lattice_angstrom": [[8.74, 0.0, 0.0], [0.0, 13.11, 0.0], [-3.634, 6.538, 39.565]], "species": ["Ge", "Ge", "Ge", "Ge", "Ge", "Ge", "Nb", "Nb", "Nb", "Nb", "Nb", "Nb", "Nb", "Nb", "Nb", "Nb", "Nb", "Nb", "Nb", "Nb", "Nb", "Nb", "Nb", "Nb", "Sb", "Sb", "Sb", "Sb", "Sb", "Sb", "Al", "Al", "Al", "Al", "Al", "Al", "Sb", "Sb", "Sb", "Sb", "Sb", "Sb", "Al", "Al", "Al", "Al", "Al", "Al", "Sb", "Sb", "Sb", "Sb", "Sb", "Sb", "Al", "Al", "Al", "Al", "Al", "Al", "Sb", "Sb", "Sb", "Sb", "Sb", "Sb", "Al", "Al", "Al", "Al", "Al", "Al", "Sb", "Sb", "Sb", "Sb", "Sb", "Sb", "Al", "Al", "Al", "Al", "Al", "Al", "Sb", "Sb", "Sb", "Sb", "Sb", "Sb", "Al", "Al", "Al", "Al", "Al", "Al", "Sb", "Sb", "Sb", "Sb", "Sb", "Sb", "Al", "Al", "Al", "Al", "Al", "Al", "Sb", "Sb", "Sb", "Sb", "Sb", "Sb", "Al", "Al", "Al", "Al", "Al", "Al", "Sb", "Sb", "Sb", "Sb", "Sb", "Sb", "Nb", "Nb", "Nb", "Nb", "Nb", "Nb", "Nb", "Nb", "Nb", "Nb", "Nb", "Nb", "Nb", "Nb", "Nb", "Nb", "Nb", "Nb", "Ge", "Ge", "Ge", "Ge", "Ge", "Ge", "Nb", "Nb", "Nb", "Nb", "Nb", "Nb", "Nb", "Nb", "Nb", "Nb", "Nb", "Nb", "Nb", "Nb", "Nb", "Nb", "Nb", "Nb", "Ge", "Ge", "Ge", "Ge", "Ge", "Ge", "Nb", "Nb", "Nb", "Nb", "Nb", "Nb", "Nb", "Nb", "Nb", "Nb", "Nb", "Nb", "Nb", "Nb", "Nb", "Nb", "Nb", "Nb"], "cartesian_positions_angstrom": [[6.585, 6.551, -17.156], [2.16, 6.591, -17.154], [0.764, 2.182, -17.104], [7.981, 10.964, -17.095], [3.644, 10.937, -17.071], [5.098, 2.207, -17.081], [8.652, 8.194, -16.218], [0.092, 4.946, -16.22], [5.892, 9.34, -16.155], [2.855, 3.805, -16.162], [5.735, 12.52, -16.122], [3.009, 0.628, -16.125], [4.374, 6.569, -15.461], [0.002, 0.021, -15.374], [5.851, 4.386, -15.381], [2.894, 8.754, -15.377], [7.314, 2.231, -15.312], [1.429, 10.912, -15.307], [7.16, 6.921, -14.373], [1.584, 6.22, -14.371], [1.392, 2.637, -14.326], [7.354, 10.504, -14.319], [4.267, 11.315, -14.101], [4.476, 1.826, -14.097], [6.576, 0.031, -13.489], [2.17, 13.113, -13.49], [5.076, 8.613, -13.486], [3.668, 4.525, -13.488], [0.598, 8.709, -13.448], [8.148, 4.432, -13.451], [6.668, 6.664, -11.69], [2.07, 6.452, -11.686], [5.851, 10.984, -11.62], [2.893, 2.137, -11.617], [3.07, 11.022, -11.536], [5.672, 2.092, -11.526], [6.422, 4.374, -10.169], [2.322, 8.741, -10.169], [6.59, 8.826, -10.057], [2.149, 4.29, -10.056], [2.268, 13.106, -9.979], [6.469, 0.004, -9.974], [0.098, 8.792, -8.576], [8.643, 4.321, -8.574], [0.0, 13.111, -8.542], [4.319, 4.394, -8.491], [4.422, 8.717, -8.49], [4.367, 13.11, -8.351], [4.37, 2.229, -6.913], [4.37, 6.555, -6.933], [4.37, 10.881, -6.912], [-0.015, 2.176, -6.97], [0.0, 6.556, -7.031], [0.015, 10.935, -6.97], [6.555, 10.925, -5.408], [6.555, 2.185, -5.408], [6.555, 6.555, -5.408], [2.185, 10.925, -5.408], [2.185, 2.185, -5.408], [2.185, 6.555, -5.408], [6.555, 0.0, -3.863], [6.555, 4.37, -3.863], [6.555, 8.74, -3.863], [2.185, 0.0, -3.863], [2.185, 4.37, -3.863], [2.185, 8.74, -3.863], [0.0, 8.74, -2.318], [0.0, 13.11, -2.318], [0.0, 4.37, -2.318], [4.37, 8.74, -2.318], [4.37, 13.11, -2.318], [4.37, 4.37, -2.318], [0.0, 10.925, -0.772], [0.0, 2.185, -0.772], [0.0, 6.555, -0.772], [4.37, 10.925, -0.772], [4.37, 2.185, -0.772], [4.37, 6.555, -0.772], [2.185, 6.555, 0.772], [2.185, 10.925, 0.772], [2.185, 2.185, 0.772], [6.555, 6.555, 0.772], [6.555, 10.925, 0.772], [6.555, 2.185, 0.772], [2.185, 8.74, 2.318], [2.185, 0.0, 2.318], [2.185, 4.37, 2.318], [6.555, 8.74, 2.318], [6.555, 0.0, 2.318], [6.555, 4.37, 2.318], [4.37, 4.37, 3.863], [4.37, 8.74, 3.863], [4.37, 13.11, 3.863], [0.0, 4.37, 3.863], [0.0, 8.74, 3.863], [0.0, 13.11, 3.863], [4.37, 6.555, 5.408], [4.37, 10.925, 5.408], [4.37, 2.185, 5.408], [0.0, 6.555, 5.408], [0.0, 10.925, 5.408], [0.0, 2.185, 5.408], [6.542, 2.134, 6.909], [6.568, 6.604, 6.911], [6.555, 10.923, 6.946], [2.192, 2.175, 6.97], [2.179, 6.565, 6.97], [2.185, 10.926, 7.01], [6.557, 4.369, 8.319], [2.187, 4.37, 8.498], [6.622, 8.753, 8.517], [6.487, 13.094, 8.512], [2.035, 8.734, 8.614], [2.332, 0.007, 8.613], [4.345, 8.544, 9.946], [0.02, 0.196, 9.943], [4.446, 4.412, 9.992], [8.669, 4.325, 9.991], [4.504, 0.229, 10.412], [8.608, 8.515, 10.419], [8.68, 11.04, 11.589], [4.448, 10.813, 11.59], [7.222, 6.4, 11.596], [5.906, 2.336, 11.593], [1.419, 2.209, 11.616], [2.97, 6.531, 11.616], [2.353, 12.65, 12.376], [2.037, 9.203, 12.377], [5.234, 8.24, 12.563], [7.898, 0.503, 12.563], [8.174, 3.93, 12.633], [4.951, 4.807, 12.633], [8.041, 8.722, 13.422], [5.09, 0.018, 13.422], [3.636, 2.192, 13.58], [0.752, 6.548, 13.582], [6.564, 10.924, 13.596], [2.194, 4.371, 13.563], [0.825, 11.5, 14.276], [3.567, 10.342, 14.278], [0.677, 1.581, 14.35], [3.71, 7.162, 14.352], [6.518, 5.985, 14.39], [6.61, 2.758, 14.389], [2.911, 13.102, 15.253], [1.478, 8.746, 15.263], [5.832, 8.767, 15.293], [7.298, 13.079, 15.289], [0.005, 4.383, 15.344], [4.384, 4.36, 15.341], [8.032, 10.374, 16.127], [2.199, 6.022, 16.149], [5.089, 1.623, 16.122], [8.039, 7.119, 16.132], [2.191, 2.716, 16.144], [5.097, 11.47, 16.123], [5.118, 6.577, 17.026], [8.009, 2.161, 17.018], [2.196, 10.924, 16.982], [6.565, 4.371, 17.135], [0.744, -0.011, 17.096], [3.645, 8.747, 17.104], [6.577, 9.29, 17.992], [0.745, 4.925, 18.019], [3.654, 0.552, 17.995], [0.727, 8.186, 18.001], [3.647, 3.835, 18.02], [6.56, 12.542, 17.986], [2.928, 6.554, 18.884], [5.836, 2.18, 18.871], [8.749, 10.915, 18.856], [7.294, 6.563, 18.88], [1.465, 2.191, 18.868], [4.38, 10.924, 18.862], [5.097, 8.189, 19.758], [8.008, 3.829, 19.752], [2.179, 12.565, 19.72], [5.12, 4.927, 19.765], [8.034, 0.534, 19.729], [2.216, 9.286, 19.74], [2.182, 4.387, 20.672], [5.11, -0.003, 20.613], [8.036, 8.727, 20.658], [3.659, 2.21, 20.712], [6.563, 10.903, 20.706], [0.734, 6.552, 20.757], [3.651, 7.11, 21.63], [6.567, 2.748, 21.616], [0.744, 11.457, 21.594], [6.565, 6.006, 21.634], [0.738, 1.653, 21.598], [3.65, 10.355, 21.608]]}}], "notes_on_the_results": {"notes": ["in cell 1 the two interfaces together are rich in the semiconductor's anions, as the search could choose among a face's endings and add atoms; a real contact with fewer to draw on could have another barrier", "the chemical potentials given are in the middle of the range that the two crystals allow; the search could add or remove atoms at those, as if from a reservoir, and the interface energy includes what that gained; had the two crystals been their only source, with pure elements left over, the same cells would give about 1.1 J/m², or less if those elements reacted in turn"]}, "run_times": ["structure search with the learned potential PET-MAD, 2 runs (186 to 192 atoms): 1,335 to 1,508 s each on 16 vCPUs (AMD EPYC).", "r²SCAN relaxation in our DFT code (192 atoms): 171 s on 60 vCPUs (AMD EPYC).", "r²SCAN single point in our DFT code (192 atoms): 562 s on 60 vCPUs (AMD EPYC)."]}